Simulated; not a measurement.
{"formula": "AgCuSe3", "space_group": "C2/c", "property": "relaxed structure and formation energy", "method": {"name": "r²SCAN", "program": "dft", "known_error": "On compounds other than oxides and halides in our tests, it missed measured formation enthalpies by 0.06 eV per atom and volumes by 1.6% on average. Its competing phases and elements may have used any of our builds. Put on one zero, their energies agreed within 0.13 meV per atom in nine of ten, but about one magnetic run in fifty ended in another state."}, "notes": ["A learned potential took the relaxation's first steps, and DFT finished it. No distortion of lower symmetry was looked for, except any that an order of spins or orbitals brings, so the crystal may be unstable against one.", "The hull is built from a list of measured and predicted phases of these elements, in the same method. Most of those were relaxed by a learned potential and then loosely by DFT, which in a few left the potential's cell as it was.", "In our tests the cohesive energies of 22 transition metals missed by 0.4 eV per atom on average, and a compound carries its elements' errors in proportion.", "The states at the Fermi level are averaged over about 0.1 eV.", "A label such as Ag1 counts that element's sites, in the structure's order.", "The formation energy is relative to fcc Ag, fcc Cu and trigonal Se.", "Our list of phases has no other structure of this formula, so none was compared."], "values": {"formation_energy_eV_per_atom": -0.022, "energy_above_hull_meV_per_atom": 112, "cohesive_energy_eV_per_atom": 2.89, "band_gap_eV": 0.0, "states_at_fermi_level_per_eV_per_atom": 0.39, "unenhanced_sommerfeld_coefficient_mJ_per_K2_per_mol_of_atoms": 0.91, "density_g_per_cm3": 5.99, "volume_Å3_per_atom": 22.64, "magnetic_order": "none", "dimensions_of_bonding": 3, "is_polar": false, "nearest_neighbours_Å": {"Se–Se": 2.35, "Cu–Se": 2.36, "Ag–Se": 2.69}, "neighbours": {"Ag1": "6 Se (4 at 2.76 and 2 at 2.79 Å) [AgSe₆ octahedron, angles 74 to 106°]", "Ag2": "4 Se (2 at 2.69 and 2 at 2.73 Å) [AgSe₄, with angles of 78, 79, 129 and 150°]", "Cu": "4 Se at 2.36 to 2.69 Å and 1 Cu at 2.61 Å [CuSe₄, with angles of 88 to 154°]", "Se1": "1 Cu at 2.36 Å, 1 Se at 2.39 Å (Cu–Se–Se 96°) and 2 Ag at 2.76 Å", "Se2": "2 Cu at 2.37 and 2.69 Å, 1 Se at 2.39 Å and 1 Ag at 2.69 Å", "Se3": "1 Se at 2.35 Å, 1 Cu at 2.45 Å and 2 Ag at 2.73 and 2.79 Å"}, "shortest_distances_of_other_pairs_Å": {"Ag–Cu": 3.76}, "lowest_mixture_of_other_formulas": [{"formula": "AgSe2", "space_group": "Pnnm", "share_of_atoms": 0.6, "formation_energy_eV_per_atom": -0.088, "structure_is_by_analogy": true}, {"formula": "CuSe", "space_group": "P-3m1", "share_of_atoms": 0.4, "formation_energy_eV_per_atom": -0.203, "structure_is_from": "our own calculations"}], "energy_above_that_mixture_meV_per_atom": 112}, "structure": {"cell": {"a": 8.521, "b": 14.604, "c": 8.411, "beta": 120.08}, "sites": [["Ag", "4e", 0, -0.0064, 0.25], ["Ag", "4e", 0, 0.6455, 0.25], ["Cu", "8f", 0.1599, 0.3454, 0.3977], ["Se", "8f", 0.0345, 0.1208, 0.5081], ["Se", "8f", 0.0724, 0.275, 0.0677], ["Se", "8f", 0.1319, 0.4985, 0.9882]], "relaxed_in": "r²SCAN", "before_relaxation": {"source": "a calculated one from the Alexandria database", "space_group": "C2/c", "cell": {"a": 8.706, "b": 14.634, "c": 8.508, "beta": 120.17}, "sites": [["Ag", "4e", 0, 0.0001, 0.25], ["Ag", "4e", 0, 0.6461, 0.25], ["Cu", "8f", 0.1583, 0.3434, 0.3988], ["Se", "8f", 0.045, 0.119, 0.5195], ["Se", "8f", 0.0703, 0.2734, 0.0654], ["Se", "8f", 0.1305, 0.4985, 0.9877]]}}, "notes_on_the_results": {"notes": ["Through its 6 Se, Ag1 shares edges with 2 Ag and 2 Cu, and corners with 2 Ag (Ag–Se–Ag 117°) and 2 Cu. Through its 4 Se, Ag2 shares corners with 2 Ag (Ag–Se–Ag 117°) and 6 Cu. Through its 4 Se, Cu shares edges with 1 Ag and 1 Cu, and corners with 4 Ag.", "No lower state came from starting with parallel or opposed spins."]}, "run_times": {"relaxation_and_ground_state": ["The learned potential PET-MAD, first guess at the structure, which DFT may not use (20 atoms): 13 s on 4 vCPUs (AMD EPYC).", "r²SCAN single point, 7 runs (20 atoms): from 24 s (72 k-points, light settings) to 2.5 min (3×3×3 k-mesh, spin-polarised) on 4 vCPUs, summing to 7.7 min.", "r²SCAN single point, 2 runs (spin-polarised, light settings): 3 s (20 atoms, 72 k-points) and 4 s (40 atoms, 48 k-points) on one H100 GPU.", "r²SCAN single point, 3 runs (spin-polarised, light settings): from 13 s (20 atoms, 72 k-points) to 49 s (40 atoms, 48 k-points) on 16 vCPUs (AMD EPYC), summing to 82 s.", "r²SCAN relaxation (20 atoms, 96 k-points, 7 steps): 30 s on 16 vCPUs (AMD EPYC).", "r²SCAN single point with band energies (20 atoms, 96 k-points, bands at 150 k-points): 1.8 min on 4 vCPUs (AMD EPYC).", "Together these used 69 vCPU-minutes and 7 s of an H100."]}}